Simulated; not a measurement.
{"material": "Hf0.75Zr0.25O2 with Sc on 6.25% of the cation sites and compensating vacancies on 1.56% of the O sites, stress-free", "series": ["Fluorite oxides with 2 Sc on cation sites and 1 anion vacancy, in a cell of 32 formula units, stress-free: the host changes", "Hf0.75Zr0.25O2 with 2 X on cation sites and 1 anion vacancy, in a cell of 32 formula units, stress-free: the element X changes", "Hf0.75Zr0.25O2 with 2n Sc on cation sites and n anion vacancies, in a cell of 32 formula units, stress-free: the number n changes"], "method": "Plane-wave PAW DFT in our DFT code, with static nuclei, in a neutral periodic cell of 32 formula units, Hf23Zr7Sc2O63. Structures were searched with the learned potential PET-MAD, which also proposed the steps, and relaxed on r²SCAN+rVV10's forces at the k-point (¼, ¼, ¼). Values in r²SCAN, PBEsol and LDA are each relaxed again in that functional, on its own lattice, and HSE06's are single points on the r²SCAN+rVV10 structures. Energies, gaps and charges are taken on four k-points that include Γ, after a search for lower electronic states, which also tries spin in the main method, and in the others if the gap is narrow. A gap is between the last filled and the first empty level there, a defect's included. The smooth cutoff is centred at 570 eV, or 510 eV in HSE06. The cell's edges are free and its angles held, but for the monoclinic phase's own. The polar phase's long axis is a, its polar and spacer layers alternate along b, and its polar axis is c. Space groups are those of the pure oxides. Each phase was tested for a plateau by relaxing its atoms further, towards 0.001 eV/Å, and then its cell if they moved, and any fall of over 0.5 meV per formula unit was kept. The cations are in one fixed quasi-random arrangement. Coordinations are Hoppe's effective ones, with their weighted bond lengths. PET-MAD tried each compensating vacancy or guest anion on each site in turn, separately in each stress-free phase. The search for the tetragonal phase leans against forms in which Hf and Zr lose their eighth bond, and of two searches for a sevenfold phase, one that keeps it whole is preferred to one that half collapses. Two cells' levels are lined up by the mean electrostatic potential at their O atoms. There is no vibrational, surface or interface energy.", "known_errors": ["The checks against measurements give mean differences, for r²SCAN+rVV10 unless another method is named. Our marks were set beforehand. A value's is in brackets, and changes between compositions or stresses have to be within 50% of their size, with 80% going the right way.", "The polar phase's lattice constants, against measured ones of HfO2 with Ce, Y or Zr and of ZrO2: 0.6% off on 16 values (mark 1%). This met our marks.", "The HSE06 gap, against a film of Hf0.5Zr0.5O2: 6% too high on 1 value (mark 10%). This met our marks.", "The tetragonal phase's energy over the monoclinic's at 0 K, against the heats of that change in hot HfO2 and ZrO2: 28% too high on 2 values (mark 30%); the change is 98% off. This missed our marks.", "Whether the dopants with which one lab found a high remanent polarisation (Y, La, Sr, Ba, Nd, Sm and Er) favour polar over monoclinic HfO2, at 6.25%, more than those with a low one (Al, Ga, In, Mg, Co and Ni): 42 of 42 pairs go the right way. This met our marks. The order within either group wasn't tested.", "Which way HfO2's phases move with more Y, Sr, Ba, Mg or Ce, against experiment: 5 of 6 go the right way. This met our marks. The wrong one is Mg's.", "Other dopants weren't checked, nor the effects of vacancies or strain.", "VASP's r²SCAN+rVV10 differs by 6% on 23 energies (of 36 meV per formula unit on average).", "In undoped crystals, on 33 energies (of 47 meV per formula unit on average), the differences from the RPA are 6% for r²SCAN+rVV10, 33% for r²SCAN, 13% for PBEsol, 35% for LDA and 50% for HSE06.", "A doped cell's stress-free phases are searched twice, the second time harder. So a lower form may remain.", "Another quasi-random arrangement of the dopants changed 84 energies between phases by 24% on average, and 28 meV per formula unit at most."], "doubts": ["Some of these results are doubtful; see the notes after them."], "energy_over_the_polar_phase_meV_per_formula_unit": {"monoclinic (P2₁/c)": {"r²SCAN+rVV10": -41.9, "r²SCAN": -58.3, "PBEsol": -58.0, "LDA": -46.1, "HSE06": -68.4, "methods_agree_on_the_sign": "yes"}, "antipolar orthorhombic (Pbca)": {"r²SCAN+rVV10": -16.1, "r²SCAN": -12.8, "PBEsol": -13.2, "LDA": -15.0, "HSE06": -9.7, "methods_agree_on_the_sign": "yes"}, "tetragonal (P4₂/nmc)": {"r²SCAN+rVV10": 45.4, "r²SCAN": 49.7, "PBEsol": 42.8, "LDA": 30.3, "HSE06": 46.3, "methods_agree_on_the_sign": "yes"}, "non-polar orthorhombic (Pbcn)": {"r²SCAN+rVV10": 90.3, "r²SCAN": 49.7, "PBEsol": 85.7, "HSE06": 26.7, "methods_agree_on_the_sign": "yes among these, but there is no value in LDA"}}, "lowest_of_these": {"r²SCAN+rVV10": "monoclinic", "r²SCAN": "monoclinic", "PBEsol": "monoclinic", "LDA": "monoclinic", "HSE06": "monoclinic"}, "r²SCAN+rVV10_over_the_polar_phase_in_two_other_quasi_random_arrangements_searched_once_meV_per_formula_unit": [{"monoclinic": -42.8, "antipolar": -17.7, "tetragonal": 42.1, "Pbcn": 76.6}, {"monoclinic": -44.2, "antipolar": -15.0, "tetragonal": 41.9, "Pbcn": 85.0}], "changes": {"from": "Hf0.75Zr0.25O2, stress-free", "the monoclinic (P2₁/c) phase's energy over the polar phase's, in meV per formula unit": {"r²SCAN+rVV10": -0.4, "r²SCAN": 0.4, "PBEsol": 0.6, "LDA": 0.7, "HSE06": -0.9, "methods_agree_on_the_sign": "too close to tell"}, "the antipolar orthorhombic (Pbca) phase's energy over the polar phase's, in meV per formula unit": {"r²SCAN+rVV10": 2.2, "r²SCAN": 1.7, "PBEsol": 2.2, "LDA": 2.3, "HSE06": 2.3, "methods_agree_on_the_sign": "too close to tell"}, "the tetragonal (P4₂/nmc) phase's energy over the polar phase's, in meV per formula unit": {"r²SCAN+rVV10": -22.1, "r²SCAN": -19.7, "PBEsol": -20.0, "LDA": -23.4, "HSE06": -19.3, "methods_agree_on_the_sign": "yes"}, "the non-polar orthorhombic (Pbcn) phase's energy over the polar phase's, in meV per formula unit": {"r²SCAN+rVV10": 13.0, "r²SCAN": 16.1, "PBEsol": 11.5, "HSE06": 19.3, "methods_agree_on_the_sign": "yes among these, but there is no value in LDA"}, "the polar phase's gap, in eV": {"r²SCAN+rVV10": -0.76, "r²SCAN": -0.66, "PBEsol": -0.58, "LDA": -0.65, "HSE06": -0.73, "methods_agree_on_the_sign": "yes"}, "the polar phase's last filled and first empty levels, in eV": {"HSE06": [0.04, -0.7]}}, "phases": {"polar orthorhombic (Pca2₁)": {"search": "PET-MAD relaxed 91 starts, of which 91 kept this phase, and r²SCAN+rVV10 refined 18.", "r²SCAN+rVV10": {"a_b_c_A": [5.232, 5.029, 5.064], "volume_per_cation_site_A3": 33.31, "by_element": {"Sc": {"coordination": 6.2, "bond_A": 2.136, "bader_charge_e": 2.12}, "Hf": {"coordination": 6.7, "bond_A": 2.127, "bader_charge_e": 2.73}, "Zr": {"coordination": 6.7, "bond_A": 2.145, "bader_charge_e": 2.69}, "O": {"coordination": 3.4, "bond_A": 2.131, "bader_charge_e": -1.36}}, "mean_anion_shifts_from_fluorite_A": {"tetragonal_along_a": 0.34, "polar_along_c": 0.272, "antipolar_along_c": 0.271}, "rms_shift_from_the_pure_phase_A": 0.08}, "r²SCAN": {"a_b_c_A": [5.248, 5.039, 5.079]}, "PBEsol": {"a_b_c_A": [5.227, 5.025, 5.06]}, "LDA": {"a_b_c_A": [5.18, 4.986, 5.016]}, "gap_eV": {"r²SCAN+rVV10": 3.92, "r²SCAN": 4.01, "PBEsol": 3.54, "LDA": 3.49, "HSE06": 5.09}, "lowest_sites_found": [{"what": "anion vacancy", "bonded_sites": ["Hf", "Hf", "Sc"], "nearest_dopant_A": 2.0}]}, "monoclinic (P2₁/c)": {"search": "PET-MAD relaxed 91 starts, of which 91 kept this phase, and r²SCAN+rVV10 refined 18.", "r²SCAN+rVV10": {"a_b_c_A": [5.271, 5.108, 5.184], "angles_deg": [90.0, 90.0, 99.3], "volume_per_cation_site_A3": 34.43, "by_element": {"Sc": {"coordination": 6.1, "bond_A": 2.126, "bader_charge_e": 2.11}, "Hf": {"coordination": 6.7, "bond_A": 2.126, "bader_charge_e": 2.72}, "Zr": {"coordination": 6.5, "bond_A": 2.129, "bader_charge_e": 2.68}, "O": {"coordination": 3.4, "bond_A": 2.128, "bader_charge_e": -1.36}}}, "r²SCAN": {"a_b_c_A": [5.301, 5.13, 5.183], "angles_deg": [90.0, 90.0, 99.5]}, "PBEsol": {"a_b_c_A": [5.277, 5.112, 5.175], "angles_deg": [90.0, 90.0, 99.7]}, "LDA": {"a_b_c_A": [5.222, 5.064, 5.141], "angles_deg": [90.0, 90.0, 99.6]}, "gap_eV": {"r²SCAN+rVV10": 3.97, "r²SCAN": 4.03, "PBEsol": 3.57, "LDA": 3.52, "HSE06": 5.13}, "last_filled_and_first_empty_levels'_shifts_from_the_polar_phase_eV": {"HSE06": [0.02, 0.07]}, "lowest_sites_found": [{"what": "anion vacancy", "bonded_sites": ["Hf", "Sc", "Zr"], "nearest_dopant_A": 2.1}]}, "antipolar orthorhombic (Pbca)": {"search": "PET-MAD relaxed 91 starts, of which 91 kept this phase, and r²SCAN+rVV10 refined 18.", "r²SCAN+rVV10": {"a_b_c_A": [5.222, 5.002, 5.068], "volume_per_cation_site_A3": 33.1, "by_element": {"Sc": {"coordination": 6.3, "bond_A": 2.14, "bader_charge_e": 2.11}, "Hf": {"coordination": 6.8, "bond_A": 2.129, "bader_charge_e": 2.73}, "Zr": {"coordination": 6.8, "bond_A": 2.15, "bader_charge_e": 2.69}, "O": {"coordination": 3.4, "bond_A": 2.132, "bader_charge_e": -1.36}}}, "r²SCAN": {"a_b_c_A": [5.232, 5.017, 5.082]}, "PBEsol": {"a_b_c_A": [5.218, 4.999, 5.063]}, "LDA": {"a_b_c_A": [5.177, 4.958, 5.02]}, "gap_eV": {"r²SCAN+rVV10": 4.01, "r²SCAN": 4.09, "PBEsol": 3.61, "LDA": 3.57, "HSE06": 5.17}, "last_filled_and_first_empty_levels'_shifts_from_the_polar_phase_eV": {"HSE06": [-0.1, -0.02]}, "lowest_sites_found": [{"what": "anion vacancy", "bonded_sites": ["Hf", "Hf", "Sc"], "nearest_dopant_A": 2.0}]}, "tetragonal (P4₂/nmc)": {"search": "PET-MAD relaxed 91 starts, of which 91 kept this phase, and r²SCAN+rVV10 refined 18.", "r²SCAN+rVV10": {"a_b_c_A": [5.154, 5.054, 5.055], "volume_per_cation_site_A3": 32.92, "by_element": {"Sc": {"coordination": 6.3, "bond_A": 2.147, "bader_charge_e": 2.12}, "Hf": {"coordination": 6.7, "bond_A": 2.14, "bader_charge_e": 2.74}, "Zr": {"coordination": 6.8, "bond_A": 2.163, "bader_charge_e": 2.7}, "O": {"coordination": 3.4, "bond_A": 2.145, "bader_charge_e": -1.37}}, "rms_shift_from_the_pure_phase_A": 0.1, "share_of_Hf_and_Zr_with_eight_bonds_of_those_that_vacancies_allow": 1}, "r²SCAN": {"a_b_c_A": [5.181, 5.068, 5.069]}, "PBEsol": {"a_b_c_A": [5.144, 5.05, 5.05]}, "LDA": {"a_b_c_A": [5.08, 5.008, 5.008]}, "gap_eV": {"r²SCAN+rVV10": 4.66, "r²SCAN": 4.7, "PBEsol": 4.19, "LDA": 4.17, "HSE06": 5.81}, "last_filled_and_first_empty_levels'_shifts_from_the_polar_phase_eV": {"HSE06": [-0.11, 0.61]}, "lowest_sites_found": [{"what": "anion vacancy", "bonded_sites": ["Hf", "Hf", "Hf", "Sc"], "nearest_dopant_A": 2.1}]}, "non-polar orthorhombic (Pbcn)": {"search": "PET-MAD relaxed 91 starts, of which 90 kept this phase, and r²SCAN+rVV10 refined 18.", "r²SCAN+rVV10": {"a_b_c_A": [5.656, 4.946, 5.196], "volume_per_cation_site_A3": 36.34, "by_element": {"Sc": {"coordination": 5.4, "bond_A": 2.08, "bader_charge_e": 2.12}, "Hf": {"coordination": 5.8, "bond_A": 2.079, "bader_charge_e": 2.73}, "Zr": {"coordination": 5.6, "bond_A": 2.089, "bader_charge_e": 2.69}, "O": {"coordination": 2.9, "bond_A": 2.082, "bader_charge_e": -1.36}}}, "r²SCAN": {"a_b_c_A": [5.713, 4.933, 5.226]}, "PBEsol": {"a_b_c_A": [5.664, 4.941, 5.194]}, "gap_eV": {"r²SCAN+rVV10": 4.15, "r²SCAN": 4.2, "PBEsol": 3.88, "HSE06": 5.34}, "last_filled_and_first_empty_levels'_shifts_from_the_polar_phase_eV": {"HSE06": [-0.38, -0.12]}, "lowest_sites_found": [{"what": "anion vacancy", "bonded_sites": ["Hf", "Sc", "Zr"], "nearest_dopant_A": 2.0}]}}, "r²SCAN+rVV10_structure_of_the_polar_phase": {"cell_A": [[10.464, 0.0, 0.0], [0.0, 10.057, 0.0], [0.0, 0.0, 10.128]], "fractional_positions": {"Sc": "0.0153 0.0056 0.0019; 0.2240 0.5292 0.2609", "Hf": "0.0167 0.0099 0.4971; 0.9827 0.2398 0.7495; 0.0164 0.5085 0.5020; 0.9826 0.7443 0.2491; 0.2310 0.0060 0.7464; 0.2585 0.2312 0.9819; 0.2653 0.2433 0.4998; 0.2337 0.5079 0.7487; 0.2659 0.7429 0.5019; 0.5165 0.0082 0.0035; 0.5012 0.2352 0.2600; 0.4853 0.2412 0.7506; 0.5129 0.5083 0.9978; 0.5137 0.5110 0.4979; 0.4820 0.7395 0.2483; 0.4843 0.7405 0.7510; 0.7395 0.0064 0.2501; 0.7341 0.0090 0.7521; 0.7679 0.2396 0.9987; 0.7694 0.2417 0.5016; 0.7328 0.5086 0.7499; 0.7671 0.7406 0.9983; 0.7669 0.7412 0.5010", "Zr": "0.9865 0.2423 0.2456; 0.0182 0.5077 0.0018; 0.9832 0.7430 0.7524; 0.2334 0.0110 0.2495; 0.2637 0.7421 0.9984; 0.5162 0.0045 0.5030; 0.7330 0.5100 0.2492", "O": "0.1388 0.1484 0.1220; 0.1188 0.1483 0.3739; 0.1321 0.1452 0.6221; 0.1183 0.1441 0.8687; 0.0849 0.4053 0.1770; 0.1817 0.4122 0.4343; 0.0655 0.4100 0.6817; 0.1860 0.4080 0.9286; 0.1271 0.6539 0.1264; 0.1144 0.6503 0.3782; 0.1345 0.6441 0.6258; 0.1168 0.6401 0.8749; 0.0658 0.9147 0.1885; 0.1863 0.9141 0.4331; 0.0658 0.9100 0.6761; 0.1828 0.9079 0.9245; 0.3837 0.1387 0.1257; 0.3710 0.1080 0.3744; 0.3834 0.1076 0.6251; 0.3671 0.0987 0.8734; 0.4257 0.3467 0.4156; 0.3170 0.3390 0.6793; 0.4278 0.3397 0.9302; 0.3793 0.6010 0.1258; 0.3667 0.6115 0.3769; 0.3832 0.6049 0.6253; 0.3670 0.6054 0.8736; 0.3203 0.8462 0.1759; 0.4339 0.8401 0.4293; 0.3183 0.8396 0.6798; 0.4362 0.8392 0.9318; 0.6390 0.1431 0.1283; 0.6233 0.1418 0.3797; 0.6349 0.1458 0.6284; 0.6140 0.1443 0.8787; 0.5551 0.4072 0.1770; 0.6773 0.4050 0.4260; 0.5650 0.4091 0.6767; 0.6806 0.4081 0.9286; 0.6297 0.6444 0.1242; 0.6154 0.6448 0.3749; 0.6322 0.6440 0.6242; 0.6169 0.6444 0.8744; 0.5636 0.9150 0.1847; 0.6855 0.9090 0.4310; 0.5662 0.9099 0.6831; 0.6817 0.9119 0.9339; 0.8840 0.1065 0.1248; 0.8691 0.1058 0.3749; 0.8836 0.1046 0.6238; 0.8639 0.1085 0.8720; 0.8181 0.3434 0.1773; 0.9316 0.3422 0.4288; 0.8167 0.3409 0.6792; 0.9350 0.3385 0.9307; 0.8819 0.6048 0.1255; 0.8655 0.6054 0.3754; 0.8823 0.6054 0.6258; 0.8648 0.6026 0.8753; 0.8143 0.8374 0.1800; 0.9330 0.8405 0.4311; 0.8141 0.8399 0.6812; 0.9308 0.8376 0.9309"}}, "notes_on_the_results": {"doubts": ["In LDA, the Pbcn phase relaxed to a structure nearer to the polar phase. It ended 0.08 Å rms from the pure polar phase, with 0 atoms over 0.7 Å from its sites, and 4% of the way to the antipolar phase."]}, "run_times": ["one phase's search with PET-MAD, and its r²SCAN+rVV10 relaxations in our DFT code, 20 runs (95 atoms): 346 to 1,924 s each on 8 vCPUs (AMD EPYC, AMD EPYC 9755, Intel Xeon).", "tighter r²SCAN+rVV10 relaxations of the phases in our DFT code, 15 runs (95 atoms): 54 to 119 s each on 8 vCPUs (AMD EPYC 9755).", "r²SCAN+rVV10 single points in our DFT code, with a search for lower electronic states and Bader charges (95 atoms): 2,453 s on 8 vCPUs (AMD EPYC 9755).", "the phases, bands and saddle relaxed again in r²SCAN, in our DFT code, with steps from PET-MAD (95 atoms): 2,172 s on 8 vCPUs (AMD EPYC 9755).", "tighter r²SCAN relaxations of the phases in our DFT code (95 atoms): 412 s on 8 vCPUs (AMD EPYC 9755).", "r²SCAN single points in our DFT code, with a search for lower electronic states (95 atoms): 924 s on 8 vCPUs (AMD EPYC 9755).", "the phases, bands and saddle relaxed again in PBEsol, in our DFT code, with steps from PET-MAD (95 atoms): 1,871 s on 8 vCPUs (AMD EPYC 9755).", "tighter PBEsol relaxations of the phases in our DFT code (95 atoms): 253 s on 8 vCPUs (AMD EPYC 9755).", "PBEsol single points in our DFT code, with a search for lower electronic states (95 atoms): 317 s on 8 vCPUs (AMD EPYC 9755).", "the phases, bands and saddle relaxed again in LDA, in our DFT code, with steps from PET-MAD (95 atoms): 2,961 s on 8 vCPUs (AMD EPYC 9755).", "tighter LDA relaxations of the phases in our DFT code (95 atoms): 232 s on 8 vCPUs (AMD EPYC 9755).", "LDA single points in our DFT code, with a search for lower electronic states (95 atoms): 225 s on 8 vCPUs (AMD EPYC 9755).", "HSE06 single points in our DFT code, with a search for lower electronic states, 2 runs (95 atoms): 77 to 84 s each on one H100.", "r²SCAN+rVV10 single points in our DFT code, with a search for lower electronic states, 3 runs (95 atoms): 247 to 373 s each on 8 vCPUs (AMD EPYC 9755)."]}